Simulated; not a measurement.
{"formula": "La2Pt3GeSi4", "space_group": "P-4m2", "property": "electric field gradients and quadrupole couplings", "method": {"name": "r²SCAN", "program": "dft", "known_error": "These runs use's own PAW data, which differ from the ground state's."}, "notes": ["The gradients are for atoms at rest. Vzz is the tensor's principal value of largest size. A coupling is the size of eQVzz/h, for the isotope's tabulated quadrupole moment Q (Stone, IAEA, INDC(NDS)-0833, 2021). A site's number counts its element's sites in the structure's order.", "Spin–orbit coupling is left out, which can move the gradients at and beside Pt. In our tests it moved some heavy elements' by next to nothing, and Bi's in Bi₂Se₃ by over half."], "caution": "Some of these results are doubtful; see the notes after them.", "structure": {"cell": {"a": 4.345, "c": 9.794}, "sites": [["La", "2g", 0, 0.5, 0.253], ["Pt", "1a", 0, 0, 0], ["Pt", "2g", 0, 0.5, 0.6183], ["Ge", "1b", 0.5, 0.5, 0], ["Si", "1c", 0.5, 0.5, 0.5], ["Si", "1d", 0, 0, 0.5], ["Si", "2g", 0, 0.5, 0.8663]], "relaxed_in": "r²SCAN", "starting_structure": "a calculated one from the Alexandria database"}, "values": {"sites": {"La": {"Vzz_1e21_V_per_m2": -5.11, "asymmetry": 0.32, "isotope": "139La", "quadrupole_coupling_size_MHz": 25.4, "highest_NQR_line_MHz": 5.39}, "Pt1": {"Vzz_1e21_V_per_m2": -18.7, "asymmetry": 0.0, "Vzz_axis": "along c"}, "Pt2": {"Vzz_1e21_V_per_m2": 3.02, "asymmetry": 0.75, "Vzz_axis": "at right angles to c"}, "Ge": {"Vzz_1e21_V_per_m2": -15.7, "asymmetry": 0.0, "isotope": "73Ge", "quadrupole_coupling_size_MHz": 74.2, "highest_NQR_line_MHz": 12.4}, "Si1": {"Vzz_1e21_V_per_m2": -2.79, "asymmetry": 0.0}, "Si2": {"Vzz_1e21_V_per_m2": -3.31, "asymmetry": 0.0}, "Si3": {"Vzz_1e21_V_per_m2": 3.93, "asymmetry": 0.01}}}, "ground_state": {"method": "r²SCAN", "program": "dft", "energy_above_hull_meV_per_atom": 20, "magnetic_order": "none"}, "notes_on_the_results": {"notes": ["By Löwdin's projections in the DFT code, Pt1's d orbitals hold 8.96 electrons, and dxy + dx²−y² − (dxz + dyz)/2 − dz² is −0.02, with z along the axis of Vzz; Pt2's d orbitals hold 8.90 electrons, and dxy + dx²−y² − (dxz + dyz)/2 − dz² is +0.04, with z along the axis of Vzz. These counts move charge from anions to cations, so they compare only between sites with like neighbours, and to about 0.03 electron. A positive imbalance makes Vzz more positive, but uneven p orbitals, which aren't counted, often outweigh it.", "The gradient at Pt1 and Pt2 is what is left of large parts that cancel.", "At La, Ge, Si1, Si2 and Si3, a coarser mesh of k-points may change the gradient by up to a quarter, or by 0.04 × 10²¹ V/m² where it is small.", "We haven't compared a gradient at Pt1 and Pt2 with measurement, so the known error doesn't cover it."]}, "run_times": {"this_property": ["r²SCAN single point with electric field gradients (10 atoms, 2,250 k-points): 4.1 min on 4 vCPUs (Intel Xeon).", "r²SCAN single point with electric field gradients on a coarser k-mesh as a check (10 atoms, 1,024 k-points): 26 s on 4 vCPUs (Intel Xeon).", "r²SCAN single point (10 atoms, 486 k-points): 34 s on 4 vCPUs (AMD EPYC).", "Together these used 20 vCPU-minutes."]}}